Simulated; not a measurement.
{"formula": "WO3", "space_group": "P6/mmm", "property": "spin–orbit splittings at the band edges", "method": {"name": "r²SCAN with spin–orbit coupling", "program": "dft", "known_error": "In our tests on 11 semiconductors with no atom heavier than tellurium, r²SCAN's split-off energies were typically 5% under the measured ones (in Carrier and Wei, arXiv:cond-mat/0403409), while its gaps are usually too narrow, and its spin splittings have had only one test against measurement (Sakano et al., arXiv:1205.3005)."}, "notes": ["The bands, and so the gap, were made self-consistent with spin–orbit coupling, with no atom moved.", "The crystal has an inversion, which with time reversal keeps every level twofold, so no band's spins are split."], "caution": "The crystal's structure or ground state is in some doubt; see the notes after the results.", "values": {"r²SCAN_gap_without_the_coupling_eV": 0.97, "r²SCAN_gap_with_the_coupling_eV": 0.9, "valence_top_at": "A", "conduction_bottom_at": "Γ", "valence_spin_splitting_meV": 0, "valence_spin_splitting_coefficient_α_eV_Å": 0, "conduction_split_off_energy_eV": 0.31, "conduction_spin_splitting_meV": 0, "conduction_spin_splitting_coefficient_α_eV_Å": 0}, "measured": ["Measured on WO3 (P6/mmm): band gap 2.81 eV (nanostructure, UV-vis diffuse reflectance)."], "structure": {"cell": {"a": 7.381, "c": 3.797}, "sites": [["W", "3f", 0.5, 0, 0], ["O", "3g", 0.5, 0, 0.5], ["O", "6l", 0.2142, 0.4284, 0]], "relaxed_in": "r²SCAN", "starting_structure": "a calculated one from the Materials Project"}, "ground_state": {"method": "r²SCAN", "program": "dft", "energy_above_hull_meV_per_atom": 48, "magnetic_order": "none"}, "notes_on_the_results": {"notes": ["Without the coupling, the valence edge at A has three levels within 43 meV. With it, the second pair of levels there lies 11 meV lower than the first, and the third 49 meV lower. The closest fit to one threefold level has a split-off energy of 15 meV. That doesn't count as a value, since unrelated levels can fit so small an energy by chance.", "Without the coupling, the conduction edge at Γ has three levels within 102 meV. With it, the second pair of levels there lies 34 meV higher than the first, and the third 332 meV higher. That fits one threefold level which the crystal field has split, with a split-off energy of 305 meV, though the levels' orbitals weren't examined.", "The remaining notes are on the crystal's structure and ground state.", "The crystal lies 48 meV per atom above another structure of this formula, a measured one (COD 2106293) in space group P-1.", "At its size, the gap in r²SCAN is typically 20 to 40% too narrow, by our tests, and can be under half the real one."]}, "run_times": {"this_property": ["r²SCAN+SOC single point with band energies (12 atoms, 112 k-points, with a search for the band edges over many further k-points): 7 s on 16 vCPUs (Intel Xeon)."]}}